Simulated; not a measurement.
{"formula": "CeZnIn", "space_group": "P6_3/mmc", "property": "plasma frequency and Fermi velocity", "method": {"name": "r²SCAN", "program": "The DFT code and BoltzTraP2 26.3.1", "known_error": "In our tests on 28 metals, its plasma frequencies missed the measured ones by 13% in the median and were mostly too high, most of all in the magnets Fe and FeSn, at 1.7 and 2.6 times the measured."}, "notes": ["BoltzTraP2 interpolated the bands from 822 irreducible k-points. The sums over the Fermi surface are at 300 K, without spin–orbit coupling, averaged over magnetic domains. The plasma frequency is Drude's, unscreened. All electrons are taken to have one mean free path λ, which isn't calculated. Correlations that make electrons heavier are left out.", "These are the figures of the magnetic order that is given, and can change much with that order.", "Where Ce's 4f states lie at the Fermi level, their correlation can make the real velocity and plasma frequency far lower.", "The remaining notes are on the crystal's structure and ground state.", "A real form can lie above another if it is made at high pressure or temperature. DFT can also misrank two forms, as r²SCAN puts rutile above anatase, and hcp Co above bcc.", "r²SCAN leaves the 4f electron of trivalent Ce at the Fermi level, which can make an insulator a metal. A partly filled 4f shell has several states in r²SCAN, and a calculation can end in one that is up to 0.1 eV per atom above the lowest.", "r²SCAN can give a metal moments that are too large, or that the real one lacks, and can choose the wrong order."], "values": {"plasma_frequency_eV": 1.8, "rms_fermi_velocity_1e5_m_per_s": 2.91, "resistivity_times_mean_free_path_1e-16_ohm_m2": 51.0, "lowest_plasma_frequency_eV": 1.62, "highest_plasma_frequency_eV": 1.88, "resistivity_times_mean_free_path_along_best_axis_1e-16_ohm_m2": 50.2, "resistivity_times_mean_free_path_along_worst_axis_1e-16_ohm_m2": 52.9}, "structure": {"cell": {"a": 4.74, "c": 7.672}, "sites": [["Ce", "2a", 0, 0, 0], ["Zn", "2c", "1/3", "2/3", 0.25], ["In", "2d", "1/3", "2/3", 0.75]], "relaxed_in": "r²SCAN", "starting_structure": "a calculated one from the Materials Project"}, "ground_state": {"method": "r²SCAN", "program": "dft", "energy_above_hull_meV_per_atom": 37, "magnetic_order": "antiferromagnetic"}, "notes_on_the_results": {"notes": ["The plasma frequency is 1.88 eV in the ab plane and 1.62 along c, with a root mean square of 1.80. On their own k-mesh, these sums have 0.36 states per eV and atom at the Fermi level.", "The resistivity times λ is 50.2 × 10⁻¹⁶ Ω m² in the ab plane and 52.9 along c, with a harmonic mean of 51.0.", "The remaining notes are on the crystal's structure and ground state.", "The crystal lies 37 meV per atom above another structure of this formula, one from OQMD in space group P6_3mc."]}, "run_times": {"this_property": ["r²SCAN single point with band energies, 7 runs (12 atoms, 378 k-points, spin-polarised): from 2.1 min (bands at 140 k-points) to 4.1 min (bands at 822 k-points) on 16 vCPUs (AMD EPYC), summing to 20 min.", "BoltzTraP2, band interpolation and Boltzmann transport, 4 runs (12 atoms, 20 bands): from 5 s (54 irreducible k-points) to 8 s (822 irreducible k-points) on 4 vCPUs, summing to 26 s.", "Together these used 5.3 vCPU-hours."]}}